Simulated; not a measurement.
{"formula": "Bi2O2Se", "space_group": "I4/mmm", "property": "relaxed structure and ground state", "method": {"name": "MS2", "program": "VASP 6.6.1", "in_general": "The crystal is relaxed with density functional theory in VASP, a plane-wave PAW code, using MS2, a meta-GGA functional, with spin. DFT starts from a learned potential's guess (PET-MAD or PET-OMat) where that lies near the starting structure, and from the starting structure too where the guess goes far. A few collinear magnetic orders are tried wherever a moment survives, and the relaxation keeps the starting symmetry unless such an order lowers it. All this is at 0 K, for perfectly ordered crystals, without zero-point energy, spin–orbit coupling, a Hubbard U or long-range dispersion forces. VASP gives the energies, forces and stresses, and our own optimiser moves the atoms and the cell, with the stress corrected for the finite cutoff. In our tests, runs on one structure settled in states up to 0.17 eV per atom apart, and volumes were up to 8% too small.", "caveats": ["Spin–orbit coupling, which is left out, may narrow or close this gap. In our tests on 266 insulators with bismuth, pooled over methods from PBE and r²SCAN to hybrids and G₀W₀, it took 0.45 eV off the gap in the median, and up to 1.7."]}, "structure": {"cell": {"a": 3.879, "c": 12.153}, "sites": [["Bi", "4e", 0, 0, 0.3539], ["O", "4d", 0, 0.5, 0.25], ["Se", "2a", 0, 0, 0]], "relaxed_in": "MS2", "starting_structure": "a calculated one from the Materials Project", "before_relaxation": {"space_group": "I4/mmm", "cell": {"a": 3.891, "c": 12.249}, "sites": [["Bi", "4e", 0, 0, 0.3527], ["O", "4d", 0, 0.5, 0.25], ["Se", "2a", 0, 0, 0]]}}, "values": {"volume_Å3_per_atom": 18.28, "density_g_per_cm3": 9.61, "formation_energy_eV_per_atom": -0.993, "band_gap_eV": 0.59, "least_direct_gap_eV": 1.57, "magnetic_order": "none"}, "notes_on_the_results": {"notes": ["Relaxed Bi₂O₂Se: space group I4/mmm, 5 atoms in the primitive cell, 18.28 Å³ per atom, 9.61 g/cm³", "Neighbours: Bi has 4 O at 2.31 Å and 4 Se at 3.27 Å. O has 4 Bi at 2.31 Å. Se has 8 Bi at 3.27 Å. The shortest Bi–Bi distance is 3.55 Å.", "Formation energy: −0.993 eV per atom, from rhombohedral Bi (space group R-3m), O₂ molecules and trigonal Se (space group P3_121).", "Magnetism: no moments survive from a start with parallel spins.", "Band gap (MS2): 0.59 eV, indirect, from a point near k = (0.52, 0, 0.12) to Γ. The least direct gap is 1.57 eV, at Γ. Spin–orbit coupling, which is left out, may narrow or close this gap. In our tests on 266 insulators with bismuth, pooled over methods from PBE and r²SCAN to hybrids and G₀W₀, it took 0.45 eV off the gap in the median, and up to 1.7. Here k is in the reciprocal axes of the conventional cell."]}, "run_times": {"this_calculation": ["VASP, MS2 single point (5 atoms, 75 k-points, spin-polarised, light settings): 74 s on 4 vCPUs (AMD EPYC).", "The learned potential PET-OMat, finite-difference Hessian to precondition DFT's relaxation, 2 runs (5 atoms): 9 to 10 s each on 4 vCPUs (AMD EPYC).", "VASP, MS2 relaxation, 2 runs (5 atoms, 3 steps): 1.7 min (243 k-points) and 2.5 min (100 k-points) on 4 vCPUs.", "VASP, MS2 single point with band energies (5 atoms, 243 k-points, bands at 158 k-points): 5.7 min on 4 vCPUs (AMD EPYC).", "Together these used 46 vCPU-minutes."]}}